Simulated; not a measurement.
{"subject": "A step of wet etching: the Si–N bond of Si(NH₂)₃–NHSiH₃, attacked in water by H₂SO₄, with 3 further water molecules", "context": "The cluster is a free molecule that stands for one site of silicon nitride, with no lattice to hold it. The etchant is met in hot sulfuric acid. Clusters and etchants are crossed systematically, so this needn't be a workable etch, and one step's rate isn't a film's etch rate.", "cluster_smiles": "N[Si:1](N)(N)[NH:2][SiH3]", "etchant_smiles": "[OH:3]S(O)(=O)=O", "numbered_atoms": "1 is the centre, 2 leaves it, and 3 or an atom like it attacks. Protons on N, O, S and halogens are free to move, so the names are of the starting forms.", "total_charge": 0, "method": {"search": "A learned potential (OrbMol-v2), with a correction for the solvent that we fitted to DFT, searched at random for the complexes, intermediates and saddles, with protons passing directly or by way of the other molecules. It kept only paths on which the named etchant breaks the named bond, though a water may bind the centre too, and which leave the cluster's other bonds whole. So an attack by another of the molecules, on another bond or on a capping group may be faster. Most of that search ran on a quicker network that we taught to copy the potential, which then refined the lowest. All structures are closed shells, so no path by way of radicals, or of the solid's own electrons and holes, was searched.", "structures_and_vibrations": "B3LYP-D4 in PySCF, in a C-PCM continuum of water with SMD's radii (but at least 2 Å for metals), then converged the lowest candidates, followed each saddle downhill to both its ends by relaxations in short steps, and gave the vibrations, by differences of its forces. Its basis is def2-SVP on H to F, and def2-TZVP on heavier atoms without the main groups' f functions, with diffuse functions on N, chalcogens and halogens. Every structure, vibration and energy here is from DFT or beyond. ", "energies": "Final energies are single points by PySCF, in the def2-TZVPD basis with density fitting, in SMD's continuum of water at 25 °C, with SMD18's radii for Br and I and at least 2 Å for each metal. Elements past Kr have def2's scalar-relativistic core potentials, and there is no other relativity, no spin–orbit coupling and no counterpoise correction. The second continuum is C-PCM, with 1.2 times the van der Waals radii (1.32 Å for H, and at least 2.4 Å for metals) and no surface tensions. The values in a vacuum are on the same structures. There most ions with two or more negative charges don't bind their last electrons, which only the basis holds in. CCSD(T) is a composite estimate of its basis limit in a vacuum, with ωB97M-V's solvation energy added: Hartree–Fock in quadruple zeta, MP2's correlation extrapolated from triple and quadruple zeta (both by PySCF), and Psi4's DLPNO-CCSD(T) less its local MP2 in triple zeta, with its normal cut-offs, but for a tight one on pairs and looser ones on triples. The bases are jun-cc-pV(n+d)Z for H, B to F and Al to Cl, cc-pwCVnZ for the d block, and aug-cc-pwCVnZ less its highest diffuse shell for the heavier p block, with core potentials from Cu on. The d block's outer cores and the heavier p block's d shells are correlated, and other cores are frozen. On 14 small reactions of ours, the local approximation was 0.014 eV (0.6% of their mean size) from canonical CCSD(T) on average, and at most 0.04 eV (3%), and bound every complex a little too weakly.", "charges_and_bond_orders": "Charges, Wiberg's bond orders (both in intrinsic atomic orbitals) and frontier levels are ωB97M-V's in SMD. Atoms are numbered by their lines in that point's own structure, and angles are in degrees.", "free_energies": "A free energy adds to each method's energy the zero-point and thermal terms of a rigid rotor and harmonic oscillator, with Grimme's free-rotor entropy for soft modes, at 1 mol/L. Each state is the lowest arrangement that was found for it, with no symmetry number or entropy of conformers, so values are for one bond. Changes of conformer and of hydrogen bonds, the moves of protons away from an intermediate's centre or within the reactants' and products' complexes, and a metal's uptake of water are all taken to be fast.", "barriers_and_rates": "The barrier is the largest rise in free energy along the path, from the separate reactants, their complex, or any intermediate that is reached before that rise's top. B3LYP-D4, with estimated thermal terms, judges which minima off the path are so reached. But where such a minimum seemed deep enough to raise the barrier, and its way in lay within about 30 kJ/mol of that top, ωB97M-V at 25 °C settles it for all methods. Every method's barrier is along the path that is lowest by ωB97M-V, which needn't be its own lowest. Rates are Eyring's, with no tunnelling or recrossing. The continuum is that of pure water at 25 °C at every temperature, which is a rough stand-in for a hot or concentrated bath, and its own entropy is counted in the energy. Bringing molecules together costs a gas's entropy here, so a barrier from the separate reactants probably grows too fast with temperature, by roughly 15 kJ/mol in 100 K, and these rates give no reliable activation energy."}, "known_errors": "These calculations missed their check against measurements, in every method. On 31 measured rates of molecules in water, ωB97M-V's barriers are 13 kJ/mol (17%) off on average, which is over a hundredfold in rate. It orders 49 of 53 clearly different pairs of molecules' rates rightly, but its differences are about as far off as the measured ones are large. Against 19 etch rates of Si, Ge and their compounds, each taken as one site's barrier, it's 27 kJ/mol (30%) off, and orders only 16 of 21 clear pairs rightly, so it doesn't predict selectivities. Its 22 activation energies are 30 kJ/mol (51%) too low on average. No molecule tested an oxidation, fluoride's attack on Si, or any bond of Si or Ge but Si–O, and nothing tested HfO₂, ZrO₂, a low-k film or any III–V compound but AlN. For Si–N bonds, ωB97M-V's barriers are 38 kJ/mol (40%) too low on average against six etch rates of silicon nitride, and they wrongly make it faster than silica in dilute HF. In our own tests, three new searches in place of the one, with an earlier and less thorough way of following them up, moved 102 barriers by 4 kJ/mol (6%) on average, 13 of them by over 10, and by at most 26. Converging and vibrating the structures again in a triple-zeta basis on every atom moved 21 smaller cases' barriers by 1.2 kJ/mol (1.4%) on average, and by at most 4. The forces leave out the grid's response. Adding it, on a finer grid, moved 34 structures' free energies by 0.3 kJ/mol on average (0.4% of a typical barrier), and by at most 3.", "separate_reactants": {"about": "The zero of every level is the cluster alone at 1 mol/L, and the etchant together with its waters at 1 mol/L, each in the continuum. That leaves out the coming together of HSO₄⁻ and H₃O⁺ from a dilute bath, whose free energy is +21 kJ/mol by ωB97M-V at 1 mol/L, from three waters round each.", "cluster": {"centre": "Si2", "centre's_charge": 1.74, "centre's_neighbours": [{"atoms": "Si2–N5", "group": "NH(Si), which leaves", "length_ang": 1.733, "bond_order": 0.74, "charge": -1.2, "hydrogen_bonds_accepted": 0}, {"atoms": "Si2–N1", "group": "NH₂", "length_ang": 1.723, "bond_order": 0.79, "charge": -1.05, "hydrogen_bonds_accepted": 0, "angle_from_the_leaving_atom": 103}, {"atoms": "Si2–N3", "group": "NH₂", "length_ang": 1.719, "bond_order": 0.81, "charge": -1.06, "hydrogen_bonds_accepted": 0, "angle_from_the_leaving_atom": 121}, {"atoms": "Si2–N4", "group": "NH₂", "length_ang": 1.72, "bond_order": 0.81, "charge": -1.05, "hydrogen_bonds_accepted": 0, "angle_from_the_leaving_atom": 104}], "highest_filled_eV": -9.282, "lowest_empty_eV": 0.824}, "etchant_with_its_waters": {"molecules": "HSO₄⁻ + H₃O⁺ + 2 H₂O", "highest_filled_eV": -10.471, "imaginary_modes_counted_as_real_per_cm": ["7i"]}}, "mechanism": "associative: the centre takes a new group, and the bond breaks afterwards", "lowest_path_found": [{"point": "the reactants' complex", "molecules": "Si₂H₁₂N₄²⁺ + SO₄²⁻ + 3 H₂O", "free_energy_at_25_C_kJ_per_mol": {"ωB97M-V": -37.0, "PBE0-D3(BJ)": -49.0, "r²SCAN-D4": -42.7, "LC-ωPBE-D3(BJ)": -45.6, "ωB97M-V in C-PCM": -37.1}, "energy_without_thermal_terms_by_ωB97M-V_kJ_per_mol": -106.8, "centre": "Si2", "centre's_charge": 1.81, "centre's_neighbours": [{"atoms": "Si2–N5", "group": "NH(Si), which leaves", "length_ang": 1.682, "bond_order": 0.89, "charge": -1.18, "hydrogen_bonds_accepted": 0}, {"atoms": "Si2–N1", "group": "NH₃", "length_ang": 1.805, "bond_order": 0.61, "charge": -0.82, "hydrogen_bonds_accepted": 0, "angle_from_the_leaving_atom": 106}, {"atoms": "Si2–N3", "group": "NH₃", "length_ang": 1.804, "bond_order": 0.61, "charge": -0.82, "hydrogen_bonds_accepted": 0, "angle_from_the_leaving_atom": 113}, {"atoms": "Si2–N4", "group": "NH₂", "length_ang": 1.67, "bond_order": 0.94, "charge": -1.03, "hydrogen_bonds_accepted": 0, "angle_from_the_leaving_atom": 114}]}, {"point": "saddle 1", "what": "Between the two ends of its descents, Si2–O12 forms.", "unstable_mode_per_cm": "49i", "that_mode_mostly_changes": ["Si2–O12"], "free_energy_at_25_C_kJ_per_mol": {"ωB97M-V": -33.8, "PBE0-D3(BJ)": -38.0, "r²SCAN-D4": -34.5, "LC-ωPBE-D3(BJ)": -41.5, "ωB97M-V in C-PCM": -33.8}, "energy_without_thermal_terms_by_ωB97M-V_kJ_per_mol": -101.2, "centre": "Si2", "centre's_charge": 1.79, "centre's_neighbours": [{"atoms": "Si2–N5", "group": "NH(Si), which leaves", "length_ang": 1.677, "bond_order": 0.87, "charge": -1.2, "hydrogen_bonds_accepted": 0}, {"atoms": "Si2–N1", "group": "NH₂", "length_ang": 1.67, "bond_order": 0.94, "charge": -1.03, "hydrogen_bonds_accepted": 0, "angle_from_the_leaving_atom": 123}, {"atoms": "Si2–N3", "group": "NH₃", "length_ang": 1.822, "bond_order": 0.58, "charge": -0.8, "hydrogen_bonds_accepted": 0, "angle_from_the_leaving_atom": 109}, {"atoms": "Si2–N4", "group": "NH₃", "length_ang": 1.827, "bond_order": 0.6, "charge": -0.8, "hydrogen_bonds_accepted": 0, "angle_from_the_leaving_atom": 106}, {"atoms": "Si2–O12", "group": "OH₂", "length_ang": 2.827, "bond_order": 0.06, "charge": -0.79, "hydrogen_bonds_accepted": 0, "angle_from_the_leaving_atom": 82}]}, {"point": "intermediate 1", "what": "an adduct", "molecules": "Si₂H₁₄N₄O²⁺ + SO₄²⁻ + 2 H₂O", "free_energy_at_25_C_kJ_per_mol": {"ωB97M-V": -49.4, "PBE0-D3(BJ)": -54.7, "r²SCAN-D4": -54.2, "LC-ωPBE-D3(BJ)": -60.3, "ωB97M-V in C-PCM": -41.5}, "energy_without_thermal_terms_by_ωB97M-V_kJ_per_mol": -132.1, "centre": "Si2", "centre's_charge": 1.74, "centre's_neighbours": [{"atoms": "Si2–N5", "group": "NH(Si), which leaves", "length_ang": 1.707, "bond_order": 0.8, "charge": -1.2, "hydrogen_bonds_accepted": 0}, {"atoms": "Si2–N1", "group": "NH₂", "length_ang": 1.695, "bond_order": 0.9, "charge": -1.02, "hydrogen_bonds_accepted": 0, "angle_from_the_leaving_atom": 130}, {"atoms": "Si2–N3", "group": "NH₃", "length_ang": 1.864, "bond_order": 0.54, "charge": -0.79, "hydrogen_bonds_accepted": 0, "angle_from_the_leaving_atom": 112}, {"atoms": "Si2–N4", "group": "NH₃", "length_ang": 1.937, "bond_order": 0.49, "charge": -0.78, "hydrogen_bonds_accepted": 0, "angle_from_the_leaving_atom": 94}, {"atoms": "Si2–O12", "group": "OH₂", "length_ang": 1.908, "bond_order": 0.4, "charge": -0.7, "hydrogen_bonds_accepted": 0, "angle_from_the_leaving_atom": 89}]}, {"point": "saddle 2", "what": "Between the two ends of its descents, H31 moves from O12 to O13.", "unstable_mode_per_cm": "484i", "that_mode_mostly_changes": ["O12–H31", "O13–H31"], "free_energy_at_25_C_kJ_per_mol": {"ωB97M-V": -50.1, "PBE0-D3(BJ)": -58.8, "r²SCAN-D4": -60.4, "LC-ωPBE-D3(BJ)": -62.9, "ωB97M-V in C-PCM": -40.4}, "energy_without_thermal_terms_by_ωB97M-V_kJ_per_mol": -127.7, "note": "By ωB97M-V, with the thermal terms, it lies under a neighbouring minimum, and so is no barrier from that side.", "centre": "Si2", "centre's_charge": 1.74, "centre's_neighbours": [{"atoms": "Si2–N5", "group": "NH(Si), which leaves", "length_ang": 1.716, "bond_order": 0.79, "charge": -1.19, "hydrogen_bonds_accepted": 0}, {"atoms": "Si2–N1", "group": "NH₂", "length_ang": 1.703, "bond_order": 0.88, "charge": -1.02, "hydrogen_bonds_accepted": 0, "angle_from_the_leaving_atom": 130}, {"atoms": "Si2–N3", "group": "NH₃", "length_ang": 1.876, "bond_order": 0.52, "charge": -0.79, "hydrogen_bonds_accepted": 0, "angle_from_the_leaving_atom": 112}, {"atoms": "Si2–N4", "group": "NH₃", "length_ang": 1.972, "bond_order": 0.46, "charge": -0.78, "hydrogen_bonds_accepted": 0, "angle_from_the_leaving_atom": 91}, {"atoms": "Si2–O12", "group": "OH", "length_ang": 1.816, "bond_order": 0.49, "charge": -0.78, "hydrogen_bonds_accepted": 1, "angle_from_the_leaving_atom": 91}], "other_changing_bonds": [{"atoms": "O12–H31", "length_ang": 1.246, "bond_order": 0.38}, {"atoms": "O13–H31", "length_ang": 1.172, "bond_order": 0.45}]}, {"point": "intermediate 2", "what": "an adduct", "molecules": "Si₂H₁₃N₄O⁺ + HSO₄⁻ + 2 H₂O", "free_energy_at_25_C_kJ_per_mol": {"ωB97M-V": -97.4, "PBE0-D3(BJ)": -100.6, "r²SCAN-D4": -104.1, "LC-ωPBE-D3(BJ)": -104.0, "ωB97M-V in C-PCM": -99.0}, "energy_without_thermal_terms_by_ωB97M-V_kJ_per_mol": -175.6, "centre": "Si2", "centre's_charge": 1.75, "centre's_neighbours": [{"atoms": "Si2–N5", "group": "NH(Si), which leaves", "length_ang": 1.728, "bond_order": 0.78, "charge": -1.18, "hydrogen_bonds_accepted": 0}, {"atoms": "Si2–N1", "group": "NH₃", "length_ang": 1.95, "bond_order": 0.46, "charge": -0.77, "hydrogen_bonds_accepted": 0, "angle_from_the_leaving_atom": 93}, {"atoms": "Si2–N3", "group": "NH₂", "length_ang": 1.778, "bond_order": 0.69, "charge": -0.97, "hydrogen_bonds_accepted": 1, "angle_from_the_leaving_atom": 119}, {"atoms": "Si2–N4", "group": "NH₃", "length_ang": 1.993, "bond_order": 0.44, "charge": -0.76, "hydrogen_bonds_accepted": 0, "angle_from_the_leaving_atom": 93}, {"atoms": "Si2–O12", "group": "OH", "length_ang": 1.652, "bond_order": 0.76, "charge": -0.93, "hydrogen_bonds_accepted": 0, "angle_from_the_leaving_atom": 121}]}, {"point": "saddle 3", "what": "Between the two ends of its descents, H18 moves from O11 to N3.", "unstable_mode_per_cm": "318i", "that_mode_mostly_changes": ["N3–H18", "O11–H18"], "free_energy_at_25_C_kJ_per_mol": {"ωB97M-V": -96.7, "PBE0-D3(BJ)": -101.6, "r²SCAN-D4": -105.7, "LC-ωPBE-D3(BJ)": -104.6, "ωB97M-V in C-PCM": -97.2}, "energy_without_thermal_terms_by_ωB97M-V_kJ_per_mol": -174.5, "centre": "Si2", "centre's_charge": 1.75, "centre's_neighbours": [{"atoms": "Si2–N5", "group": "NH(Si), which leaves", "length_ang": 1.726, "bond_order": 0.79, "charge": -1.18, "hydrogen_bonds_accepted": 0}, {"atoms": "Si2–N1", "group": "NH₃", "length_ang": 1.956, "bond_order": 0.46, "charge": -0.77, "hydrogen_bonds_accepted": 0, "angle_from_the_leaving_atom": 94}, {"atoms": "Si2–N3", "group": "NH₂", "length_ang": 1.79, "bond_order": 0.67, "charge": -0.94, "hydrogen_bonds_accepted": 1, "angle_from_the_leaving_atom": 119}, {"atoms": "Si2–N4", "group": "NH₃", "length_ang": 1.978, "bond_order": 0.45, "charge": -0.77, "hydrogen_bonds_accepted": 0, "angle_from_the_leaving_atom": 92}, {"atoms": "Si2–O12", "group": "OH", "length_ang": 1.65, "bond_order": 0.76, "charge": -0.92, "hydrogen_bonds_accepted": 0, "angle_from_the_leaving_atom": 121}], "other_changing_bonds": [{"atoms": "N3–H18", "length_ang": 1.432, "bond_order": 0.31}, {"atoms": "O11–H18", "length_ang": 1.116, "bond_order": 0.54}]}, {"point": "intermediate 3", "what": "an adduct", "molecules": "Si₂H₁₄N₄O²⁺ + SO₄²⁻ + 2 H₂O", "free_energy_at_25_C_kJ_per_mol": {"ωB97M-V": -102.2, "PBE0-D3(BJ)": -106.0, "r²SCAN-D4": -107.9, "LC-ωPBE-D3(BJ)": -111.6, "ωB97M-V in C-PCM": -95.6}, "energy_without_thermal_terms_by_ωB97M-V_kJ_per_mol": -192.4, "centre": "Si2", "centre's_charge": 1.76, "centre's_neighbours": [{"atoms": "Si2–N5", "group": "NH(Si), which leaves", "length_ang": 1.711, "bond_order": 0.82, "charge": -1.18, "hydrogen_bonds_accepted": 0}, {"atoms": "Si2–N1", "group": "NH₃", "length_ang": 1.942, "bond_order": 0.47, "charge": -0.78, "hydrogen_bonds_accepted": 0, "angle_from_the_leaving_atom": 95}, {"atoms": "Si2–N3", "group": "NH₃", "length_ang": 1.87, "bond_order": 0.54, "charge": -0.8, "hydrogen_bonds_accepted": 0, "angle_from_the_leaving_atom": 114}, {"atoms": "Si2–N4", "group": "NH₃", "length_ang": 1.954, "bond_order": 0.48, "charge": -0.77, "hydrogen_bonds_accepted": 0, "angle_from_the_leaving_atom": 93}, {"atoms": "Si2–O12", "group": "OH", "length_ang": 1.636, "bond_order": 0.8, "charge": -0.91, "hydrogen_bonds_accepted": 0, "angle_from_the_leaving_atom": 126}]}, {"point": "saddle 4", "what": "Between the two ends of its descents, Si2–O10 forms.", "unstable_mode_per_cm": "90i", "that_mode_mostly_changes": ["Si2–O10"], "free_energy_at_25_C_kJ_per_mol": {"ωB97M-V": -72.5, "PBE0-D3(BJ)": -71.5, "r²SCAN-D4": -72.7, "LC-ωPBE-D3(BJ)": -79.9, "ωB97M-V in C-PCM": -69.8}, "energy_without_thermal_terms_by_ωB97M-V_kJ_per_mol": -160.5, "centre": "Si2", "centre's_charge": 1.77, "centre's_neighbours": [{"atoms": "Si2–N5", "group": "NH(Si), which leaves", "length_ang": 1.707, "bond_order": 0.82, "charge": -1.18, "hydrogen_bonds_accepted": 0}, {"atoms": "Si2–N1", "group": "NH₃", "length_ang": 1.895, "bond_order": 0.53, "charge": -0.77, "hydrogen_bonds_accepted": 0, "angle_from_the_leaving_atom": 112}, {"atoms": "Si2–N3", "group": "NH₃", "length_ang": 1.931, "bond_order": 0.5, "charge": -0.77, "hydrogen_bonds_accepted": 0, "angle_from_the_leaving_atom": 95}, {"atoms": "Si2–N4", "group": "NH₃", "length_ang": 1.893, "bond_order": 0.53, "charge": -0.77, "hydrogen_bonds_accepted": 0, "angle_from_the_leaving_atom": 113}, {"atoms": "Si2–O10", "group": "O(S)", "length_ang": 2.882, "bond_order": 0.06, "charge": -1.07, "hydrogen_bonds_accepted": 0, "angle_from_the_leaving_atom": 177}, {"atoms": "Si2–O12", "group": "OH", "length_ang": 1.694, "bond_order": 0.66, "charge": -0.92, "hydrogen_bonds_accepted": 0, "angle_from_the_leaving_atom": 96}]}, {"point": "intermediate 4", "what": "an adduct", "molecules": "Si₂H₁₄N₄SO₅ + 2 H₂O", "free_energy_at_25_C_kJ_per_mol": {"ωB97M-V": -129.5, "PBE0-D3(BJ)": -125.4, "r²SCAN-D4": -126.3, "LC-ωPBE-D3(BJ)": -138.1, "ωB97M-V in C-PCM": -135.9}, "energy_without_thermal_terms_by_ωB97M-V_kJ_per_mol": -219.9, "centre": "Si2", "centre's_charge": 1.73, "centre's_neighbours": [{"atoms": "Si2–N5", "group": "NH(Si), which leaves", "length_ang": 1.777, "bond_order": 0.68, "charge": -1.19, "hydrogen_bonds_accepted": 0}, {"atoms": "Si2–N1", "group": "NH₃", "length_ang": 1.956, "bond_order": 0.46, "charge": -0.76, "hydrogen_bonds_accepted": 0, "angle_from_the_leaving_atom": 94}, {"atoms": "Si2–N3", "group": "NH₃", "length_ang": 1.966, "bond_order": 0.45, "charge": -0.76, "hydrogen_bonds_accepted": 0, "angle_from_the_leaving_atom": 94}, {"atoms": "Si2–N4", "group": "NH₃", "length_ang": 1.971, "bond_order": 0.46, "charge": -0.75, "hydrogen_bonds_accepted": 0, "angle_from_the_leaving_atom": 177}, {"atoms": "Si2–O11", "group": "O(S)", "length_ang": 1.832, "bond_order": 0.47, "charge": -0.95, "hydrogen_bonds_accepted": 0, "angle_from_the_leaving_atom": 87}, {"atoms": "Si2–O12", "group": "OH", "length_ang": 1.718, "bond_order": 0.63, "charge": -0.95, "hydrogen_bonds_accepted": 0, "angle_from_the_leaving_atom": 98}]}, {"point": "saddle 5", "what": "Between the two ends of its descents, H30 moves from O13 to N5.", "unstable_mode_per_cm": "699i", "that_mode_mostly_changes": ["O13–H30", "N5–H30"], "free_energy_at_25_C_kJ_per_mol": {"ωB97M-V": -80.0, "PBE0-D3(BJ)": -87.0, "r²SCAN-D4": -91.6, "LC-ωPBE-D3(BJ)": -96.6, "ωB97M-V in C-PCM": -81.7}, "energy_without_thermal_terms_by_ωB97M-V_kJ_per_mol": -166.4, "note": "By ωB97M-V, with the thermal terms, it lies under a neighbouring minimum, and so is no barrier from that side.", "centre": "Si2", "centre's_charge": 1.71, "centre's_neighbours": [{"atoms": "Si2–N5", "group": "NH₂(Si), which leaves", "length_ang": 1.888, "bond_order": 0.55, "charge": -1.01, "hydrogen_bonds_accepted": 0}, {"atoms": "Si2–N1", "group": "NH₃", "length_ang": 1.93, "bond_order": 0.49, "charge": -0.77, "hydrogen_bonds_accepted": 0, "angle_from_the_leaving_atom": 90}, {"atoms": "Si2–N3", "group": "NH₃", "length_ang": 1.972, "bond_order": 0.46, "charge": -0.76, "hydrogen_bonds_accepted": 0, "angle_from_the_leaving_atom": 175}, {"atoms": "Si2–N4", "group": "NH₃", "length_ang": 1.955, "bond_order": 0.48, "charge": -0.77, "hydrogen_bonds_accepted": 0, "angle_from_the_leaving_atom": 90}, {"atoms": "Si2–O11", "group": "O(S)", "length_ang": 1.789, "bond_order": 0.52, "charge": -0.95, "hydrogen_bonds_accepted": 0, "angle_from_the_leaving_atom": 89}, {"atoms": "Si2–O12", "group": "OH", "length_ang": 1.702, "bond_order": 0.65, "charge": -0.95, "hydrogen_bonds_accepted": 0, "angle_from_the_leaving_atom": 95}], "other_changing_bonds": [{"atoms": "N5–H30", "length_ang": 1.204, "bond_order": 0.52}, {"atoms": "O13–H30", "length_ang": 1.328, "bond_order": 0.33}]}, {"point": "intermediate 5", "what": "an adduct", "molecules": "Si₂H₁₅N₄SO₅⁺ + OH⁻ + H₂O", "free_energy_at_25_C_kJ_per_mol": {"ωB97M-V": -74.4, "PBE0-D3(BJ)": -79.9, "r²SCAN-D4": -82.9, "LC-ωPBE-D3(BJ)": -90.4, "ωB97M-V in C-PCM": -75.2}, "energy_without_thermal_terms_by_ωB97M-V_kJ_per_mol": -168.5, "centre": "Si2", "centre's_charge": 1.72, "centre's_neighbours": [{"atoms": "Si2–N5", "group": "NH₂(Si), which leaves", "length_ang": 1.922, "bond_order": 0.5, "charge": -0.96, "hydrogen_bonds_accepted": 0}, {"atoms": "Si2–N1", "group": "NH₃", "length_ang": 1.928, "bond_order": 0.5, "charge": -0.77, "hydrogen_bonds_accepted": 0, "angle_from_the_leaving_atom": 90}, {"atoms": "Si2–N3", "group": "NH₃", "length_ang": 1.957, "bond_order": 0.47, "charge": -0.76, "hydrogen_bonds_accepted": 0, "angle_from_the_leaving_atom": 176}, {"atoms": "Si2–N4", "group": "NH₃", "length_ang": 1.936, "bond_order": 0.5, "charge": -0.78, "hydrogen_bonds_accepted": 0, "angle_from_the_leaving_atom": 89}, {"atoms": "Si2–O11", "group": "O(S)", "length_ang": 1.786, "bond_order": 0.52, "charge": -0.95, "hydrogen_bonds_accepted": 0, "angle_from_the_leaving_atom": 89}, {"atoms": "Si2–O12", "group": "OH", "length_ang": 1.699, "bond_order": 0.66, "charge": -0.95, "hydrogen_bonds_accepted": 0, "angle_from_the_leaving_atom": 93}]}, {"point": "saddle 6", "what": "Between the two ends of its descents, H20 moves from N4 to O13.", "unstable_mode_per_cm": "976i", "that_mode_mostly_changes": ["O13–H20", "N4–H20"], "free_energy_at_25_C_kJ_per_mol": {"ωB97M-V": -76.1, "PBE0-D3(BJ)": -82.3, "r²SCAN-D4": -86.4, "LC-ωPBE-D3(BJ)": -91.7, "ωB97M-V in C-PCM": -79.0}, "energy_without_thermal_terms_by_ωB97M-V_kJ_per_mol": -160.4, "note": "By ωB97M-V, with the thermal terms, it lies under a neighbouring minimum, and so is no barrier from that side.", "centre": "Si2", "centre's_charge": 1.71, "centre's_neighbours": [{"atoms": "Si2–N5", "group": "NH₂(Si), which leaves", "length_ang": 1.961, "bond_order": 0.47, "charge": -0.93, "hydrogen_bonds_accepted": 0}, {"atoms": "Si2–N1", "group": "NH₃", "length_ang": 1.937, "bond_order": 0.48, "charge": -0.77, "hydrogen_bonds_accepted": 0, "angle_from_the_leaving_atom": 89}, {"atoms": "Si2–N3", "group": "NH₃", "length_ang": 1.964, "bond_order": 0.47, "charge": -0.76, "hydrogen_bonds_accepted": 0, "angle_from_the_leaving_atom": 179}, {"atoms": "Si2–N4", "group": "NH₃", "length_ang": 1.867, "bond_order": 0.58, "charge": -0.87, "hydrogen_bonds_accepted": 0, "angle_from_the_leaving_atom": 90}, {"atoms": "Si2–O11", "group": "O(S)", "length_ang": 1.798, "bond_order": 0.51, "charge": -0.95, "hydrogen_bonds_accepted": 0, "angle_from_the_leaving_atom": 88}, {"atoms": "Si2–O12", "group": "OH", "length_ang": 1.708, "bond_order": 0.65, "charge": -0.95, "hydrogen_bonds_accepted": 0, "angle_from_the_leaving_atom": 91}], "other_changing_bonds": [{"atoms": "N4–H20", "length_ang": 1.26, "bond_order": 0.47}, {"atoms": "O13–H20", "length_ang": 1.252, "bond_order": 0.4}]}, {"point": "intermediate 6", "what": "an adduct", "molecules": "Si₂H₁₄N₄SO₅ + 2 H₂O", "free_energy_at_25_C_kJ_per_mol": {"ωB97M-V": -91.7, "PBE0-D3(BJ)": -89.7, "r²SCAN-D4": -90.9, "LC-ωPBE-D3(BJ)": -101.7, "ωB97M-V in C-PCM": -92.1}, "energy_without_thermal_terms_by_ωB97M-V_kJ_per_mol": -184.9, "centre": "Si2", "centre's_charge": 1.72, "centre's_neighbours": [{"atoms": "Si2–N5", "group": "NH₂(Si), which leaves", "length_ang": 1.979, "bond_order": 0.46, "charge": -0.93, "hydrogen_bonds_accepted": 0}, {"atoms": "Si2–N1", "group": "NH₃", "length_ang": 1.962, "bond_order": 0.45, "charge": -0.75, "hydrogen_bonds_accepted": 0, "angle_from_the_leaving_atom": 89}, {"atoms": "Si2–N3", "group": "NH₃", "length_ang": 1.967, "bond_order": 0.46, "charge": -0.76, "hydrogen_bonds_accepted": 0, "angle_from_the_leaving_atom": 89}, {"atoms": "Si2–N4", "group": "NH₂", "length_ang": 1.799, "bond_order": 0.67, "charge": -1.0, "hydrogen_bonds_accepted": 1, "angle_from_the_leaving_atom": 89}, {"atoms": "Si2–O11", "group": "O(S)", "length_ang": 1.835, "bond_order": 0.47, "charge": -0.95, "hydrogen_bonds_accepted": 0, "angle_from_the_leaving_atom": 82}, {"atoms": "Si2–O12", "group": "OH", "length_ang": 1.705, "bond_order": 0.65, "charge": -0.95, "hydrogen_bonds_accepted": 0, "angle_from_the_leaving_atom": 177}]}, {"point": "saddle 7", "what": "Between the two ends of its descents, Si2–N5 breaks.", "unstable_mode_per_cm": "106i", "that_mode_mostly_changes": ["Si2–N5"], "free_energy_at_25_C_kJ_per_mol": {"ωB97M-V": -74.5, "PBE0-D3(BJ)": -66.2, "r²SCAN-D4": -70.5, "LC-ωPBE-D3(BJ)": -76.0, "ωB97M-V in C-PCM": -81.5}, "energy_without_thermal_terms_by_ωB97M-V_kJ_per_mol": -158.2, "centre": "Si2", "centre's_charge": 1.75, "centre's_neighbours": [{"atoms": "Si2–N5", "group": "NH₂(Si), which leaves", "length_ang": 2.632, "bond_order": 0.15, "charge": -0.99, "hydrogen_bonds_accepted": 0}, {"atoms": "Si2–N1", "group": "NH₂", "length_ang": 1.735, "bond_order": 0.81, "charge": -1.03, "hydrogen_bonds_accepted": 0, "angle_from_the_leaving_atom": 82}, {"atoms": "Si2–N3", "group": "NH₃", "length_ang": 1.939, "bond_order": 0.47, "charge": -0.75, "hydrogen_bonds_accepted": 0, "angle_from_the_leaving_atom": 83}, {"atoms": "Si2–N4", "group": "NH₃", "length_ang": 1.925, "bond_order": 0.49, "charge": -0.76, "hydrogen_bonds_accepted": 0, "angle_from_the_leaving_atom": 86}, {"atoms": "Si2–O11", "group": "O(S)", "length_ang": 1.775, "bond_order": 0.53, "charge": -0.94, "hydrogen_bonds_accepted": 0, "angle_from_the_leaving_atom": 73}, {"atoms": "Si2–O12", "group": "OH", "length_ang": 1.679, "bond_order": 0.69, "charge": -0.95, "hydrogen_bonds_accepted": 0, "angle_from_the_leaving_atom": 173}]}, {"point": "the products' complex", "molecules": "SiH₉N₃SO₅ + SiH₅N + 2 H₂O", "free_energy_at_25_C_kJ_per_mol": {"ωB97M-V": -119.4, "PBE0-D3(BJ)": -114.4, "r²SCAN-D4": -119.6, "LC-ωPBE-D3(BJ)": -123.8, "ωB97M-V in C-PCM": -122.8}, "energy_without_thermal_terms_by_ωB97M-V_kJ_per_mol": -199.0, "centre": "Si2", "centre's_charge": 1.78, "centre's_neighbours": [{"atoms": "Si2–N5", "group": "NH₂(Si), which leaves", "length_ang": 3.907, "bond_order": 0, "charge": -1.02, "hydrogen_bonds_accepted": 1}, {"atoms": "Si2–N1", "group": "NH₂", "length_ang": 1.698, "bond_order": 0.87, "charge": -1.03, "hydrogen_bonds_accepted": 0}, {"atoms": "Si2–N3", "group": "NH₃", "length_ang": 1.93, "bond_order": 0.48, "charge": -0.77, "hydrogen_bonds_accepted": 0}, {"atoms": "Si2–N4", "group": "NH₃", "length_ang": 1.957, "bond_order": 0.45, "charge": -0.76, "hydrogen_bonds_accepted": 0}, {"atoms": "Si2–O11", "group": "O(S)", "length_ang": 1.711, "bond_order": 0.59, "charge": -0.96, "hydrogen_bonds_accepted": 0}, {"atoms": "Si2–O12", "group": "OH", "length_ang": 1.657, "bond_order": 0.73, "charge": -0.91, "hydrogen_bonds_accepted": 1}], "imaginary_modes_counted_as_real_per_cm": ["6i"]}], "net_reaction": {"about": "That bond's reaction with the neutral reagent, between separate molecules in the continuum with no explicit water, each at 1 mol/L but for water, which is pure. The form of N[Si](N)(N)OS(=O)(=O)O that is used has NH₃(Si) and O(S) in place of the named form's NH₂(Si) and OH(S), since none was found that is clearly lower by ωB97M-V. Against eight measured equilibria, ωB97M-V's net reactions are 28 kJ/mol (109%) too favourable for the four in which HF replaces a borate's OH, and 6 (47%) off on average for the rest.", "smiles": "N[Si](N)(N)N[SiH3] + O=S(=O)(O)O >> N[SiH3] + N[Si](N)(N)OS(=O)(=O)O", "free_energy_at_25_C_kJ_per_mol": {"ωB97M-V": -118.3, "PBE0-D3(BJ)": -118.1, "r²SCAN-D4": -121.5, "LC-ωPBE-D3(BJ)": -122.7, "CCSD(T)": -116.5, "ωB97M-V in C-PCM": -108.8}, "energy_without_thermal_terms_by_ωB97M-V_kJ_per_mol": -123.7}, "other_saddles_or_held_points": {"about": "These are the structures' own B3LYP-D4 energies, with no thermal terms, above the reactants' complex. None is on the paths above.", "list": [{"between": ["an adduct", "an adduct"], "is_a_saddle": true, "energy_kJ_per_mol": 15.7, "changing_bonds_ang": ["N–H 1.56", "O–H 1.19", "O–H 1.23", "O–H 1.06"]}, {"between": ["an adduct", "an adduct"], "is_a_saddle": true, "energy_kJ_per_mol": 16.9, "changing_bonds_ang": ["N–H 1.37", "O–H 1.17"]}, {"between": ["the reactants' complex", "an adduct"], "is_a_saddle": true, "energy_kJ_per_mol": 17.7, "changing_bonds_ang": ["Si–O 2.37"]}, {"between": ["the products' complex", "an adduct"], "is_a_saddle": true, "energy_kJ_per_mol": 25.0, "changing_bonds_ang": ["Si–N 2.82"]}]}, "starts_in_the_search": 9638, "series": ["Si–NHSiH₃, with NH₂ or OH on the centre, in which what changes is the number of OH groups on the centre", "Si–NHSiH₃, with NH₂ or F on the centre, in which what changes is the number of F groups on the centre", "Si–NHSiH₃, with NH₂ or H on the centre, in which what changes is the number of H groups on the centre", "Si–NHSiH₃, with NH₂ or CH₃ on the centre, in which what changes is the number of CH₃ groups on the centre", "Si–NHSiH₃, with NH₂ or SiH₃ on the centre, in which what changes is the number of SiH₃ groups on the centre", "Si–NHSiH₃, with NH₂ or OSiH₃ on the centre, in which what changes is the number of OSiH₃ groups on the centre", "Si(NH₂)–NHSiH₃, with NH₂ or NHSiH₃ on the centre, in which what changes is the number of NHSiH₃ groups on the centre", "Si(NH₂)₃ bound to N, in which what changes is the group that leaves", "Si(NH₂)₃ bound to SiH₃ through a bridge, in which what changes is the bridge", "Si(NH₂)₃–NHSiH₃ with each etchant"], "structures_ang": {"the separate cluster": ["N -0.501 1.489 0.628", "Si 0.413 0.029 0.599", "N 2.025 0.571 0.354", "N 0.536 -1.035 1.945", "N -0.399 -0.903 -0.616", "Si -1.293 -0.331 -1.976", "H -0.137 2.301 1.121", "H -1.515 1.454 0.710", "H 2.795 -0.093 0.399", "H 2.219 1.297 -0.332", "H -0.263 -1.604 2.216", "H 1.068 -0.753 2.766", "H -0.229 -1.908 -0.598", "H -1.598 -1.494 -2.849", "H -0.539 0.672 -2.774", "H -2.581 0.309 -1.592"], "the reactants' complex": ["N 0.304 -1.691 -0.584", "Si 1.452 -0.298 -0.575", "N 0.361 1.026 -0.017", "N 2.033 0.189 -2.063", "N 2.646 -0.692 0.543", "Si 4.216 0.035 0.803", "O -0.934 0.280 2.255", "S -1.761 -0.965 2.227", "O -2.829 -0.798 1.186", "O -0.888 -2.112 1.833", "O -2.367 -1.207 3.544", "O -2.238 -1.099 -1.517", "O -3.562 1.710 0.423", "O -1.825 1.664 -1.644", "H 0.727 -2.540 -0.978", "H -0.057 -1.937 0.386", "H -0.384 1.301 -0.709", "H 0.893 1.881 0.187", "H 2.804 -0.285 -2.529", "H 1.503 0.783 -2.699", "H 2.409 -1.439 1.201", "H 4.201 1.378 0.180", "H 5.301 -0.773 0.194", "H 4.456 0.138 2.261", "H -0.152 0.768 0.880", "H -3.303 0.822 0.780", "H -2.529 -1.045 -0.576", "H -0.584 -1.500 -1.127", "H -3.343 2.339 1.127", "H -2.500 1.830 -0.933", "H -2.148 -0.159 -1.781", "H -1.900 2.392 -2.278"], "saddle 1": ["N -0.238 1.100 -2.753", "Si 0.416 0.499 -1.338", "N 0.303 1.678 0.045", "N 2.222 0.581 -1.600", "N 0.090 -1.044 -0.766", "Si -1.176 -2.169 -1.156", "O 3.407 -0.712 3.052", "S 2.590 -0.454 1.860", "O 1.410 0.415 2.223", "O 2.069 -1.714 1.273", "O 3.387 0.278 0.826", "O -2.315 0.890 -0.726", "O -3.113 0.127 1.759", "O -0.866 -0.947 2.849", "H -1.239 1.174 -2.911", "H 0.309 1.177 -3.607", "H 0.716 1.276 0.934", "H -0.700 1.852 0.214", "H 2.541 1.486 -1.973", "H 2.748 0.428 -0.683", "H 0.732 -1.366 -0.017", "H -0.581 -3.526 -1.247", "H -1.772 -1.797 -2.458", "H -2.238 -2.211 -0.121", "H -2.289 -0.244 2.170", "H -3.360 0.877 2.320", "H 0.751 2.587 -0.131", "H -2.915 1.576 -1.054", "H 2.550 -0.139 -2.258", "H -0.029 -0.471 2.618", "H -2.666 0.632 0.165", "H -0.748 -1.841 2.492"], "intermediate 1": ["N -0.334 1.256 -2.770", "Si -0.038 0.592 -1.238", "N 0.201 1.759 0.196", "N 1.876 0.665 -1.520", "N -0.021 -1.040 -0.738", "Si -1.199 -2.285 -0.968", "O 3.375 -0.802 3.025", "S 2.578 -0.516 1.820", "O 1.327 0.238 2.211", "O 2.178 -1.770 1.133", "O 3.338 0.347 0.871", "O -1.916 0.649 -0.904", "O -2.760 0.312 1.441", "O -0.941 -1.033 2.853", "H -1.259 1.359 -3.177", "H 0.400 1.441 -3.447", "H 0.635 1.241 1.010", "H -0.673 2.170 0.541", "H 2.191 1.565 -1.900", "H 2.454 0.502 -0.662", "H 0.825 -1.361 -0.248", "H -0.495 -3.588 -0.872", "H -1.833 -2.168 -2.305", "H -2.288 -2.281 0.044", "H -2.087 -0.199 1.979", "H -2.856 1.167 1.887", "H 0.824 2.547 -0.020", "H -2.444 1.366 -1.294", "H 2.159 -0.048 -2.201", "H -0.062 -0.631 2.617", "H -2.270 0.504 0.072", "H -0.884 -1.957 2.565"], "saddle 2": ["N -0.338 1.295 -2.767", "Si -0.094 0.595 -1.234", "N 0.203 1.757 0.209", "N 1.854 0.679 -1.523", "N 0.003 -1.056 -0.773", "Si -1.189 -2.292 -0.946", "O 3.387 -0.808 3.045", "S 2.585 -0.545 1.836", "O 1.334 0.211 2.223", "O 2.190 -1.811 1.172", "O 3.340 0.308 0.874", "O -1.875 0.608 -0.879", "O -2.725 0.292 1.363", "O -0.985 -0.933 2.785", "H -1.257 1.411 -3.185", "H 0.406 1.488 -3.430", "H 0.642 1.231 1.011", "H -0.663 2.173 0.567", "H 2.168 1.588 -1.881", "H 2.432 0.493 -0.674", "H 0.874 -1.380 -0.339", "H -0.487 -3.599 -0.867", "H -1.875 -2.196 -2.259", "H -2.242 -2.288 0.104", "H -2.022 -0.199 1.936", "H -2.866 1.163 1.771", "H 0.831 2.538 -0.013", "H -2.416 1.293 -1.302", "H 2.132 -0.015 -2.224", "H -0.075 -0.577 2.575", "H -2.313 0.449 0.276", "H -0.959 -1.873 2.548"], "intermediate 2": ["N -0.307 -2.435 -0.165", "Si -0.605 -0.533 -0.469", "N -1.026 -0.328 1.246", "N -0.759 1.447 -0.631", "N -1.861 -0.821 -1.621", "Si -2.861 0.194 -2.604", "O 2.755 0.278 1.792", "S 1.926 1.366 2.326", "O 2.553 2.081 3.427", "O 1.458 2.260 1.249", "O 0.642 0.705 2.943", "O 0.975 -0.469 -0.947", "O 2.462 1.799 -1.279", "O 1.768 -2.344 1.877", "H -1.129 -2.955 0.160", "H 0.026 -2.906 -1.012", "H -1.788 0.335 1.405", "H 0.009 0.267 2.200", "H -1.674 1.841 -0.388", "H -0.515 1.813 -1.557", "H -2.073 -1.808 -1.771", "H -3.688 1.122 -1.786", "H -2.058 1.044 -3.525", "H -3.752 -0.683 -3.398", "H 2.145 -1.437 1.843", "H 0.438 -2.547 0.549", "H -1.293 -1.185 1.734", "H 2.219 2.108 -0.377", "H -0.083 1.873 0.023", "H 2.122 2.479 -1.879", "H 1.443 0.375 -1.143", "H 2.530 -2.934 1.779"], "saddle 3": ["N -0.295 -2.105 -0.295", "Si -0.668 -0.198 -0.518", "N -1.041 -0.086 1.229", "N -0.895 1.765 -0.592", "N -1.964 -0.447 -1.629", "Si -2.708 -1.857 -2.309", "O 2.715 0.636 1.707", "S 1.847 1.675 2.285", "O 2.467 2.375 3.401", "O 1.354 2.596 1.238", "O 0.596 0.956 2.874", "O 0.895 -0.075 -1.032", "O 2.216 2.301 -1.343", "O 1.824 -2.004 1.672", "H -1.061 -2.688 0.060", "H 0.050 -2.545 -1.154", "H -1.844 0.519 1.421", "H -0.067 0.495 2.104", "H -1.833 2.086 -0.329", "H -0.712 2.146 -1.526", "H -2.404 0.408 -1.972", "H -1.746 -2.669 -3.100", "H -3.258 -2.752 -1.256", "H -3.807 -1.402 -3.192", "H 2.601 -2.551 1.483", "H 0.483 -2.184 0.393", "H -1.252 -0.977 1.684", "H 2.077 2.512 -0.391", "H -0.229 2.225 0.048", "H 3.166 2.132 -1.433", "H 1.332 0.792 -1.206", "H 2.162 -1.079 1.679"], "intermediate 3": ["N -0.266 -2.128 -0.375", "Si -0.628 -0.230 -0.561", "N -1.063 -0.216 1.257", "N -0.838 1.712 -0.484", "N -1.981 -0.428 -1.589", "Si -2.753 -1.809 -2.314", "O 2.709 0.710 1.728", "S 1.833 1.786 2.268", "O 2.551 2.593 3.269", "O 1.381 2.661 1.134", "O 0.619 1.162 2.880", "O 0.932 -0.096 -1.037", "O 2.296 2.203 -1.342", "O 1.733 -1.855 1.684", "H -1.028 -2.727 -0.040", "H 0.091 -2.545 -1.241", "H -1.969 0.247 1.406", "H -0.371 0.316 1.869", "H -1.757 2.033 -0.160", "H -0.700 2.136 -1.408", "H -2.430 0.442 -1.879", "H -1.828 -2.549 -3.212", "H -3.218 -2.768 -1.279", "H -3.908 -1.308 -3.091", "H 2.512 -2.429 1.663", "H 0.508 -2.210 0.319", "H -1.157 -1.141 1.688", "H 2.124 2.455 -0.398", "H -0.124 2.144 0.138", "H 3.243 2.002 -1.389", "H 1.394 0.768 -1.202", "H 2.094 -0.932 1.701"], "saddle 4": ["N 0.694 -1.622 -0.503", "Si -0.437 -0.149 -0.877", "N -0.860 -0.134 1.006", "N -0.292 1.733 -0.733", "N -1.996 -0.649 -1.362", "Si -2.556 -0.945 -2.979", "O 3.080 -0.487 1.992", "S 2.533 0.818 1.526", "O 3.523 1.892 1.708", "O 2.140 0.703 0.090", "O 1.293 1.115 2.323", "O 0.217 -0.063 -2.438", "O -0.470 3.146 1.815", "O 1.139 -2.388 2.251", "H 0.486 -2.381 -1.161", "H 1.666 -1.337 -0.671", "H -1.681 0.449 1.204", "H -0.085 0.251 1.593", "H -0.665 2.206 0.111", "H -0.712 2.176 -1.557", "H -2.699 -0.803 -0.640", "H -1.799 -2.028 -3.656", "H -3.975 -1.365 -2.861", "H -2.492 0.264 -3.837", "H 1.556 -3.258 2.337", "H 0.693 -2.026 0.456", "H -1.081 -1.065 1.374", "H 1.141 0.195 -2.564", "H 0.713 1.957 -0.738", "H 0.215 2.487 2.083", "H -1.178 3.051 2.470", "H 1.889 -1.741 2.238"], "intermediate 4": ["N -0.046 -1.911 0.225", "Si 0.896 -0.330 0.888", "N 1.903 1.325 1.221", "N 2.124 -0.636 -0.622", "N -0.279 -0.006 2.181", "Si -1.694 0.961 2.111", "O -1.511 1.933 -1.736", "S -0.124 1.583 -1.428", "O 0.516 0.832 -2.525", "O 0.682 2.737 -1.023", "O -0.210 0.620 -0.221", "O 2.007 -1.266 1.806", "O -3.124 -0.350 -2.024", "O -0.753 -1.726 -2.661", "H -0.266 -1.905 -0.789", "H -0.941 -1.988 0.713", "H 2.919 1.196 1.252", "H 1.702 2.070 0.538", "H 2.331 -1.633 -0.733", "H 1.752 -0.301 -1.523", "H -0.119 -0.468 3.075", "H -2.747 0.460 1.186", "H -1.437 2.380 1.743", "H -2.289 0.965 3.478", "H -1.663 -1.387 -2.501", "H 0.468 -2.774 0.425", "H 1.628 1.684 2.139", "H -3.745 -0.207 -2.754", "H 3.036 -0.187 -0.498", "H -2.643 0.503 -1.929", "H 1.861 -1.266 2.762", "H -0.234 -0.904 -2.777"], "saddle 5": ["N -0.445 0.338 -2.022", "Si 0.528 0.223 -0.359", "N 2.017 -0.632 -1.328", "N -0.151 -1.599 -0.152", "N -0.983 0.883 0.560", "Si -0.786 1.457 2.235", "O 2.728 0.033 3.173", "S 2.800 0.224 1.733", "O 3.139 1.599 1.343", "O 3.654 -0.762 1.059", "O 1.341 -0.040 1.213", "O 1.198 1.756 -0.672", "O -2.749 -0.925 0.578", "O -3.118 -0.760 -1.995", "H 0.044 -0.076 -2.822", "H -1.398 -0.089 -2.020", "H 2.430 0.032 -1.990", "H 1.795 -1.478 -1.863", "H -0.232 -2.125 -1.029", "H -1.098 -1.618 0.278", "H -1.376 1.656 0.012", "H -0.690 0.295 3.139", "H 0.365 2.368 2.387", "H -2.028 2.207 2.549", "H -3.098 -0.872 -0.992", "H -0.574 1.325 -2.266", "H 2.772 -0.890 -0.670", "H 1.910 1.999 -0.052", "H 0.466 -2.144 0.457", "H -1.876 0.076 0.599", "H -3.414 -0.801 1.270", "H -3.170 -1.658 -2.353"], "intermediate 5": ["N -0.413 0.218 -2.040", "Si 0.559 0.170 -0.375", "N 2.068 -0.653 -1.311", "N -0.118 -1.624 -0.112", "N -0.990 0.853 0.536", "Si -0.815 1.417 2.236", "O 2.728 0.130 3.178", "S 2.800 0.324 1.739", "O 3.061 1.716 1.350", "O 3.710 -0.613 1.069", "O 1.359 -0.021 1.210", "O 1.163 1.724 -0.705", "O -2.720 -1.188 0.498", "O -3.233 -0.323 -1.866", "H -0.044 -0.420 -2.753", "H -1.435 0.004 -1.978", "H 2.443 -0.010 -2.015", "H 1.883 -1.539 -1.793", "H -0.116 -2.204 -0.958", "H -1.115 -1.632 0.240", "H -1.360 1.632 -0.021", "H -0.684 0.238 3.110", "H 0.313 2.357 2.356", "H -2.081 2.125 2.544", "H -3.158 -0.707 -0.924", "H -0.340 1.157 -2.446", "H 2.840 -0.835 -0.647", "H 1.849 2.018 -0.076", "H 0.449 -2.124 0.580", "H -1.780 0.114 0.550", "H -3.321 -1.241 1.254", "H -3.503 -1.062 -2.429"], "saddle 6": ["N -0.458 0.342 -2.019", "Si 0.529 0.185 -0.360", "N 2.012 -0.681 -1.313", "N -0.250 -1.491 -0.096", "N -0.978 1.022 0.574", "Si -0.729 1.556 2.281", "O 2.730 0.101 3.188", "S 2.798 0.247 1.742", "O 3.160 1.605 1.312", "O 3.637 -0.771 1.095", "O 1.337 -0.007 1.235", "O 1.204 1.720 -0.685", "O -2.668 -1.223 0.495", "O -3.199 -0.675 -2.017", "H 0.003 -0.125 -2.807", "H -1.430 -0.033 -2.004", "H 2.443 -0.042 -1.988", "H 1.769 -1.536 -1.823", "H -0.244 -2.079 -0.934", "H -1.461 -1.445 0.250", "H -1.277 1.835 0.024", "H -0.660 0.361 3.139", "H 0.459 2.420 2.369", "H -1.938 2.343 2.623", "H -3.128 -0.985 -1.066", "H -0.529 1.328 -2.291", "H 2.755 -0.939 -0.644", "H 1.928 1.962 -0.078", "H 0.253 -2.019 0.620", "H -1.795 0.373 0.587", "H -3.004 -1.866 1.135", "H -3.267 -1.484 -2.545"], "intermediate 6": ["N 1.719 -0.098 0.464", "Si -0.145 0.496 0.625", "N -2.069 0.844 0.832", "N 0.160 2.003 -0.309", "N -0.541 -0.423 -1.083", "Si -1.103 -2.142 -1.067", "O -2.304 -1.210 2.880", "S -0.927 -1.692 2.706", "O -0.836 -3.144 2.633", "O -0.014 -1.108 3.701", "O -0.451 -1.177 1.311", "O 0.192 1.217 2.132", "O 2.383 2.140 -1.899", "O 1.943 -0.440 -2.586", "H 1.990 -0.533 -0.425", "H 2.342 0.704 0.587", "H -2.478 0.208 1.535", "H -2.648 0.775 -0.010", "H -0.543 2.222 -1.017", "H 1.566 2.127 -1.298", "H -1.223 0.138 -1.609", "H -1.395 -2.447 -2.491", "H -0.010 -3.015 -0.611", "H -2.352 -2.260 -0.296", "H 0.307 -0.382 -1.688", "H 1.951 -0.769 1.200", "H -2.195 1.795 1.187", "H 0.264 0.594 2.878", "H 0.214 2.821 0.301", "H 2.216 2.845 -2.543", "H 2.169 0.523 -2.510", "H 1.819 -0.614 -3.530"], "saddle 7": ["N 0.191 -0.998 -2.671", "Si 0.744 -0.791 -1.040", "N 0.093 -2.555 -0.568", "N 1.070 1.085 -1.322", "N -1.766 -0.096 -0.662", "Si -2.448 -0.360 0.927", "O 1.091 -2.183 2.180", "S 1.416 -0.777 1.931", "O 2.834 -0.580 1.606", "O 0.948 0.115 2.992", "O 0.597 -0.340 0.670", "O 2.357 -1.255 -1.085", "O -0.979 2.833 -0.226", "O 0.139 2.693 2.287", "H -0.060 -0.184 -3.227", "H -0.450 -1.755 -2.895", "H -0.923 -2.665 -0.629", "H 0.362 -2.799 0.396", "H 1.304 1.307 -2.294", "H 1.876 1.378 -0.761", "H -2.238 -0.587 -1.424", "H -2.077 -1.718 1.390", "H -3.936 -0.285 0.925", "H -1.934 0.667 1.853", "H 0.938 3.238 2.354", "H -0.589 2.816 0.683", "H 0.502 -3.264 -1.184", "H 2.850 -1.086 -0.261", "H 0.292 1.711 -1.038", "H 0.434 1.784 2.523", "H -1.736 0.897 -0.909", "H -0.902 3.753 -0.519"], "the products' complex": ["N -2.346 0.181 0.102", "Si -0.833 -0.588 0.067", "N -0.250 0.470 1.572", "N -1.383 -1.579 -1.528", "N 0.156 3.173 0.450", "Si -1.017 3.632 -0.751", "O 2.446 1.208 -1.506", "S 1.993 -0.029 -0.894", "O 2.294 -1.220 -1.689", "O 2.412 -0.170 0.505", "O 0.415 0.096 -0.883", "O -0.451 -2.038 0.771", "O 1.234 -3.729 -0.864", "O 1.765 -2.151 2.377", "H -2.606 0.888 0.782", "H -3.090 0.013 -0.569", "H -0.855 0.388 2.394", "H 0.702 0.233 1.868", "H -2.178 -2.202 -1.354", "H -0.624 -2.171 -1.879", "H 0.255 3.809 1.243", "H -0.973 2.637 -1.845", "H -0.789 4.981 -1.342", "H -2.355 3.642 -0.113", "H 2.205 -1.565 1.726", "H 0.584 -3.353 -0.240", "H -0.210 1.477 1.291", "H 0.222 -2.071 1.493", "H -1.651 -0.962 -2.301", "H 2.151 -3.028 2.228", "H 1.089 2.958 0.092", "H 1.687 -2.931 -1.203"]}, "run_times": ["search by a learned potential (OrbMol-v2) plus a model of solvation (32 atoms): 819 s on 32 vCPUs (Intel Xeon).", "convergence of saddles, with the descents to their ends, by B3LYP-D4 in C-PCM water, in PySCF, 11 runs (32 atoms): 514 to 1,334 s each on 16 vCPUs (AMD EPYC).", "relaxation of the lowest candidates by B3LYP-D4 in C-PCM water, in PySCF, 10 runs (32 atoms): 97 to 826 s each on 16 vCPUs (AMD EPYC, Intel Xeon).", "vibrations by B3LYP-D4 in C-PCM water, in PySCF, 15 runs (32 atoms): 667 to 1,437 s each on 32 vCPUs (AMD EPYC, Intel Xeon).", "def2-TZVPD single points in PySCF, in four functionals in SMD water, and in ωB97M-V also in C-PCM and a vacuum, 19 runs (32 atoms): 745 to 1,131 s each on 8 vCPUs (AMD EPYC, Intel Xeon).", "search by a learned potential (OrbMol-v2) plus a model of solvation, 3 runs (16 atoms): 140 to 403 s each on 16 vCPUs (AMD EPYC).", "relaxation of the lowest candidates by B3LYP-D4 in C-PCM water, in PySCF, 4 runs (7 to 16 atoms): 19 to 214 s each on 4 vCPUs (AMD EPYC, Intel Xeon).", "vibrations by B3LYP-D4 in C-PCM water, in PySCF, 3 runs (16 atoms): 163 to 191 s each on 16 vCPUs (AMD EPYC, Intel Xeon).", "search by a learned potential (OrbMol-v2) plus a model of solvation, 2 runs (7 atoms): 22 to 141 s each on 4 vCPUs (AMD EPYC).", "vibrations by B3LYP-D4 in C-PCM water, in PySCF, 2 runs (7 atoms): 32 to 86 s each on 4 vCPUs (AMD EPYC).", "relaxation of the lowest candidates by B3LYP-D4 in C-PCM water, in PySCF (16 atoms): 144 s on 8 vCPUs (AMD EPYC).", "def2-TZVPD single points in PySCF, in four functionals in SMD water, and in ωB97M-V also in C-PCM and a vacuum, 5 runs (7 to 16 atoms): 45 to 308 s each on 4 vCPUs (AMD EPYC)."]}